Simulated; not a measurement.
{"formula": "Nb6OsPt", "space_group": "Pm-3", "property": "Bader charges", "method": {"name": "r²SCAN, with Bader's analysis of the density", "program": "our DFT code", "known_error": "In our tests on over 100 crystals, our DFT code's and VASP's mean charges of an element differed by 0.01 e in the median, and by about 0.3 e at most, in perchlorates, where our DFT code's match a calculation with all the electrons."}, "notes": ["A Bader charge is not an oxidation state: in a salt it's usually smaller, and in an alloy it also counts how the atoms share the space.", "Our own script averages the atoms' charges, and gives any maximum of the density on a bond between two like atoms of a non-metal or metalloid to those atoms.", "Electrons between the atoms, as in an electride, count as an atom's unless the density has a maximum there.", "The values leave out spin–orbit coupling."], "values": {"mean_charges_e": {"Nb": 0.73, "Os": -2.2, "Pt": -2.15}, "mean_basin_volumes_Å3": {"Nb": 15.0, "Os": 24.0, "Pt": 23.5}}, "structure": {"cell": {"a": 5.16}, "sites": [["Nb", "6f", 0.2473, 0, 0.5], ["Os", "1a", 0, 0, 0], ["Pt", "1b", 0.5, 0.5, 0.5]], "relaxed_in": "r²SCAN", "starting_structure": "a calculated one, made by putting other elements into a structure from the Materials Project or the Crystallography Open Database and relaxing it with the learned potential PET-OMat"}, "ground_state": {"method": "r²SCAN", "program": "our DFT code", "energy_above_hull_meV_per_atom": 0, "magnetic_order": "none"}, "run_times": {"this_property": ["Our DFT code, r²SCAN single point with Bader charges (8 atoms, 686 k-points): 32 s on 4 vCPUs (Intel Xeon)."]}}